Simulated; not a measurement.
{"formula": "ThCr2B6", "space_group": "Immm", "property": "Bader charges", "method": {"name": "r²SCAN, with Bader's analysis of the density", "program": "our DFT code", "known_error": "In our tests on over 100 crystals, our DFT code's and VASP's mean charges of an element differed by 0.01 e in the median, and by about 0.3 e at most, in perchlorates, where our DFT code's match a calculation with all the electrons."}, "notes": ["Sites are numbered by element in the order of the structure's list, and are given only where an element's atoms differ by 0.05 e or more.", "A Bader charge is not an oxidation state: in a salt it's usually smaller, and in an alloy it also counts how the atoms share the space.", "Our own script averages the atoms' charges, and gives any maximum of the density on a bond between two like atoms of a non-metal or metalloid to those atoms.", "Electrons between the atoms, as in an electride, count as an atom's unless the density has a maximum there.", "The values leave out spin–orbit coupling."], "values": {"mean_charges_e": {"Th": 1.79, "Cr": 0.91, "B": -0.6}, "charges_of_unlike_sites_e": {"B1": -0.65, "B2": -0.58}, "mean_basin_volumes_Å3": {"Th": 17.9, "Cr": 8.7, "B": 8.3}}, "structure": {"cell": {"a": 3.107, "b": 6.553, "c": 8.341}, "sites": [["Th", "2a", 0, 0, 0], ["Cr", "4j", 0.5, 0, 0.3453], ["B", "4h", 0, 0.1404, 0.5], ["B", "8l", 0, 0.2361, 0.3035]], "relaxed_in": "r²SCAN", "starting_structure": "a measured one from the Crystallography Open Database"}, "ground_state": {"method": "r²SCAN", "program": "our DFT code", "energy_above_hull_meV_per_atom": 0, "magnetic_order": "none"}, "run_times": {"this_property": ["Our DFT code, r²SCAN single point with Bader charges (9 atoms, 1,152 k-points): 26 s on 4 vCPUs (AMD EPYC)."]}}